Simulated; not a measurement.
{"property": "local vibrational modes of a defect", "host": "germanium", "formula": "Ge", "defect": "N on a site of Ge", "symbol": "N_Ge", "charge": "-1", "space_group_of_the_host": "Fd-3m", "series": ["Local modes of an atom on a site of Ge in germanium", "Local modes of N_Ge in germanium, by charge", "Local modes of N_Ge(-1) across hosts"], "method": "Every value is calculated by DFT, and not measured, in the plane-wave PAW program VASP 6.6.1, and is in the meta-GGA r²SCAN unless it's under another method's name. The cell has 64 sites, on the measured lattice (at 298 K, doi:10.1107/S0021889875010965), with a shifted 2×2×2 k-mesh, a cutoff of 500 eV and the PAW files Ge_d and N_GW_new. Its charge has a uniform background, and its forces no correction for that. Each run began with a rough one in PBEsol, from neutral atoms, whose mismatch in charge can set off a BRMIX warning there. The form and spin that it starts from were the lowest at this charge in HSE06, in a search of many sites, shapes and spins in our DFT code, on an earlier build, in which this charge is stable for some Fermi levels. That leaves out states whose carrier spreads into the host's bands. Such a search misses a lower form in about 4% of cases. r²SCAN relaxed that start, and moved the light atom (N#1) by ±0.02 Å along three axes. The other force constants began as the perfect supercell's in r²SCAN, with guessed springs for new bonds. Those that a local mode needs were then calculated, by further moves along it, until at least 95% of it lay along calculated moves. That analysis is by our own code. To compare methods, the GGAs PBEsol and RPBE were each set to relax the defect in that cell, and to move it there along the highest of those modes, up to three (only the highest of a degenerate set), allowing for a small change in their shape. All keep that one lattice. Each method's own would change its values. There is no dispersion term, spin–orbit coupling, temperature or zero-point expansion of the lattice.", "lab_check": "For modes of heavier atoms, r²SCAN passed a check against 45 measured lines in semiconductors, with none in an oxide. It found no mode for one. Its harmonic values of the rest were 2.0% off on average and 9% at worst, and its changes between defects in one host were 8% off, with the right sign in 269 of the 270 that were over 3%. HSE06 was about 2% off, and PBEsol and RPBE 3 to 4% too low. Over both H and heavier atoms, 45 isotope shifts were 4.6% off. Most of the measured lines were read in abstracts, reviews and tables, and no mode in a gap of the host's bands was among them.", "known_error": "No larger cell was tried in this host. In silicon, a cell of this size with this k-mesh mostly gave wavenumbers up to 3% lower than one of 216 sites, and another structure for H beside Pt or Ag. Harder PAW files at 950 eV changed 115 defects' modes by 0.5% on average and 7% at most. Moving every atom changed three defects' by at most 0.2%. A mode near a band's edge can count as local in one cell and not in another, and one can be missed if it's weakly localised, above all in a gap, or if it lies mostly on a displaced neighbour. Under 1,000 cm⁻¹ HSE06's values, which come from its forces, are now and then rough. ", "definitions": "A local mode here lies outside the perfect crystal's phonon bands (over 1% above their top, or in a gap and 2.5% clear of them), and has at least 30% of its kinetic energy on the light atoms and their neighbours. The defect's other atoms may have modes of their own, which are given apart, and only where they were calculated and lie over 2% above the bands. The point group is that of the atoms within about 3 Å of the defect, to 0.05 Å. Modes that it makes degenerate are given as one, at their mean, since the cell's shape and its k-points can split them, and can lower the point group too. Wavenumbers are harmonic unless they're called anharmonic, and are for each element's commonest isotope. Whether a mode shows in infrared absorption or Raman scattering isn't calculated. A light atom's force constants and own wavenumbers are with every other atom held, along its three principal axes, and aren't lines of a spectrum. Its quartiles are those of the wavenumbers among which its kinetic energy along that axis is shared once all atoms move. Inside the host's bands these are rough, since they rest mostly on the perfect crystal's force constants, and are no sharp lines. A small v is a vacancy.", "notes": ["In a cell of 64 sites with one k-point its structure, its electrons or its highest mode changed, so the methods aren't compared there, and HSE06 wasn't run.", "Its values may then still depend on the cell's size and the k-points.", "PBEsol has no values, as by our test it relaxed to another structure, or put the unpaired electrons elsewhere.", "RPBE has no values, as by our test it relaxed to another structure, or put the unpaired electrons elsewhere."], "structure_in_r²SCAN": {"shape": "One N lies 0.86 Å from a 4-fold site of Ge, with 3 Ge at 1.95 Å.", "point_group": "C3v", "atoms_Å": {"N#1": "0.000 0.000 0.000", "Ge#2": "-0.812 0.812 -1.573", "Ge#3": "1.573 0.812 0.812", "Ge#4": "-0.812 -1.574 0.812"}, "largest_force_left_eV/Å": 0.005}, "electrons_in_r²SCAN": {"net_spin_μB": 0, "least_gap_within_one_spin_at_the_k_point_eV": 0.42, "energies_of_other_net_spins_above_it_unrelaxed_eV": {"2 μB": 0.62}}, "top_of_the_host's_phonon_bands_in_r²SCAN": "297 cm⁻¹, from the force constants of a perfect cell of 216 sites.", "local_modes": [{"r²SCAN_wavenumber_cm⁻¹": 560, "degeneracy": 2, "split_in_this_cell_into_cm⁻¹": [561, 560], "lies": "89% above the host's phonon bands", "shares_of_its_kinetic_energy": {"N#1": 0.92, "Ge#2": 0.03, "Ge#3": 0.03, "Ge#4": 0.03}, "isotopes_in_r²SCAN": [{"change": "¹⁵N in place of ¹⁴N at N#1", "wavenumber_cm⁻¹": 543, "shift_cm⁻¹": -17.4}]}], "light_atoms_in_r²SCAN": [{"atom": "N#1", "neighbours_Å": {"Ge#3": 1.948, "Ge#2": 1.948, "Ge#4": 1.949}, "principal_axes": [{"axis": "0.71 0.01 0.70", "force_constant_eV/Å²": 15.0, "own_wavenumber_cm⁻¹": 539, "quartiles_cm⁻¹": [560, 560, 560]}, {"axis": "-0.40 -0.82 0.42", "force_constant_eV/Å²": 14.9, "own_wavenumber_cm⁻¹": 538, "quartiles_cm⁻¹": [560, 560, 560]}, {"axis": "-0.58 0.58 0.58", "force_constant_eV/Å²": 1.65, "own_wavenumber_cm⁻¹": 179, "quartiles_cm⁻¹": [170, 180, 180]}]}], "bonds_by_method_Å": {"mean from N#1 to Ge#3, Ge#2 and Ge#4": {"r²SCAN": 1.948}}, "host_crystal": {"primitive_cell_Å": ["0.0000 2.8289 -2.8289", "-2.8285 -2.8288 0.0000", "0.0000 2.8289 2.8289"], "supercell_matrices": {"64 sites": [[2, 4, 2], [2, 0, 2], [2, 0, -2]]}}, "run_times": ["r²SCAN relaxation, force constants and local modes, in VASP, in the small cell, on a 2×2×2 k-mesh (64 atoms): 3,161 s on 32 vCPUs (AMD EPYC).", "r²SCAN relaxation and displacements, in VASP, in the small cell (64 atoms): 3,085 s on 16 vCPUs (AMD EPYC).", "PBEsol relaxation and displacements, in VASP, in the small cell, on a 2×2×2 k-mesh (64 atoms): 2,267 s on 32 vCPUs (Intel Xeon).", "RPBE relaxation and displacements, in VASP, in the small cell, on a 2×2×2 k-mesh (64 atoms): 2,115 s on 32 vCPUs (AMD EPYC).", "r²SCAN single point at another spin, in VASP, in the small cell, on a 2×2×2 k-mesh (64 atoms): 691 s on 32 vCPUs (AMD EPYC)."]}